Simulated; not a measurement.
{"formula": "PbRuO3", "space_group": "Pnma", "property": "orbital make-up of the electronic states", "method": {"name": "r²SCAN, with Löwdin's projections of the states", "program": "our DFT code", "known_error": "In our tests on 61 crystals, our DFT code and VASP agreed within 0.05 eV on a centre and 1 point on a share nine times in ten, but another choice of orbitals often changes a share by 10 to 60% of itself, and typically moves a centre by 0.1 eV, or by 0.3 for an early metal's d and 0.7 for a metal's p."}, "notes": ["Our DFT code projects the states on free atoms' orbitals, made orthogonal by Löwdin's method, and our own script averages over energy, so counts and shares are approximate.", "A shell's centre is the mean energy of the middle 80% of its filled states, over all its element's atoms, and its marks are the means around their 10% and 90% points. Its count includes its share of the bonds, so a formally empty shell has one too.", "What a shell has below the lowest energy that is counted, as in the 2s bands of N, O and F, is left out, so its count can be short.", "Energies are from the Fermi level, and states are counted down to −12 eV, or −17 for Pb 6s. A shell may have gaps between its marks, so its centre is a mean and needn't be a level. Weight in a distant band can pull a mark far out, and the centre too.", "Densities of states are of both spins, and are converged to about 5%, except beside narrow peaks and in dips. Those at the Fermi level are averaged over about 0.1 eV, so beside a steep edge they take in its tail.", "The rest of the states lies in shells that aren't named, such as most elements' outer s, or in no orbital, as between the atoms. Most metals' empty p shells aren't projected on, so their neighbours' counts and shares take in part of that weight.", "These states are calculated without spin–orbit coupling, which would split Pb 6p.", "The remaining notes are on the crystal's structure and ground state.", "Without a U, r²SCAN can turn an insulating oxide or halide with moments into a metal.", "The magnetic orders were compared without spin–orbit coupling, which is strong on Ru, and can change which is lowest.", "r²SCAN can give a metal moments that are too large, or that the real one lacks, and can choose the wrong order."], "structure": {"cell": {"a": 5.58, "b": 7.862, "c": 5.642}, "sites": [["Pb", "4c", 0.0124, 0.25, 0.4928], ["Ru", "4a", 0, 0, 0], ["O", "4c", -0.0035, 0.25, 0.9383], ["O", "8d", 0.2305, 0.5353, 0.7308]], "relaxed_in": "r²SCAN", "starting_structure": "a calculated one from the Materials Cloud three-dimensional crystals database, as copied in the data set Massive Atomic Diversity"}, "values": {"filled_shells": {"Pb 6s": {"electrons_per_atom": 1.9, "centre_eV": -6.73, "lower_mark_eV": -9.1, "upper_mark_eV": -2.1}, "Pb 6p": {"electrons_per_atom": 0.8, "centre_eV": -4.87, "lower_mark_eV": -7.2, "upper_mark_eV": -1.4}, "Ru 4d": {"electrons_per_atom": 6.0, "centre_eV": -3.89, "lower_mark_eV": -7.5, "upper_mark_eV": -0.6}, "O 2p": {"electrons_per_atom": 4.9, "centre_eV": -4.49, "lower_mark_eV": -7.4, "upper_mark_eV": -1.8}}, "states_at_the_fermi_level_per_eV_per_atom": 0.27, "mean_states_per_eV_per_atom_in_ranges_from_the_fermi_level": {"−1.5 to 0 eV": 0.42, "−0.3 to 0 eV": 0.26, "0 to 0.3 eV": 0.35, "0 to 1.5 eV": 0.36}, "shares_at_the_fermi_level_percent": {"Ru 4d": 66, "O 2p": 28, "Pb 6p": 3, "Pb 6s": 1, "the rest": 2}, "states_at_the_fermi_level_per_eV_per_atom_of_its_element": {"Pb 6s": 0.007, "Pb 6p": 0.045, "Ru 4d": 0.91, "O 2p": 0.13}}, "ground_state": {"method": "r²SCAN", "program": "our DFT code", "energy_above_hull_meV_per_atom": 103, "magnetic_order": "ferromagnetic"}, "notes_on_the_results": {"notes": ["Within 1.5 eV of the Fermi level the density of states, per eV and atom and averaged over about 0.1 eV, is highest (0.69) at −1.15 eV. It stays above half of that from −1.58 to −0.33 eV, which reaches beyond those 1.5 eV. Within 1.5 eV of the Fermi level it is lowest (0.18) at +1.25 eV.", "The remaining notes are on the crystal's structure and ground state.", "Another structure of this formula, one built by analogy with a form of PbOsO₃, in space group Fd-3m, lies 37 meV per atom below the crystal."]}, "run_times": {"this_property": ["Our DFT code, r²SCAN single point with density of states (20 atoms, 245 k-points, 1,296-point k-mesh for the density of states, spin-polarised): 84 s on 16 vCPUs (AMD EPYC)."]}}